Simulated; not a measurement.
{"formula": "Sr2CrWO6", "space_group": "I4/mmm", "property": "Bader charges", "method": {"name": "r²SCAN+U (U = 1 eV on Cr and 3 eV on W), with Bader's analysis of the density", "program": "our DFT code", "known_error": "In our tests on over 100 crystals, our DFT code's and VASP's mean charges of an element differed by 0.01 e in the median, and by about 0.3 e at most, in perchlorates, where our DFT code's match a calculation with all the electrons."}, "notes": ["A Bader charge is not an oxidation state: in a salt it's usually smaller, and in an alloy it also counts how the atoms share the space.", "Our own script averages the atoms' charges, and gives any maximum of the density on a bond between two like atoms of a non-metal or metalloid to those atoms.", "The values leave out spin–orbit coupling.", "The remaining notes are on the crystal's structure and ground state.", "The gap in r²SCAN+U may be too narrow, but a U on Mo or W can also open a gap in a crystal that is really a metal.", "The magnetic orders were compared without spin–orbit coupling, which is strong on W, and can change which is lowest.", "r²SCAN+U can choose the wrong magnetic order, or give one to a crystal that really has none."], "caution": "The crystal's structure or ground state is in some doubt; see the notes after the results.", "structure": {"cell": {"a": 5.614, "c": 7.72}, "sites": [["Sr", "4d", 0, 0.5, 0.25], ["Cr", "2a", 0, 0, 0], ["W", "2b", 0, 0, 0.5], ["O", "4e", 0, 0, 0.2539], ["O", "8h", 0.2483, 0.2483, 0]], "relaxed_in": "r²SCAN+U (U = 1 eV on Cr and 3 eV on W)", "starting_structure": "a calculated one from the Materials Project"}, "values": {"mean_charges_e": {"Sr": 1.64, "Cr": 1.91, "W": 2.82, "O": -1.33}, "mean_basin_volumes_Å3": {"Sr": 15.7, "Cr": 7.3, "W": 9.3, "O": 12.3}}, "ground_state": {"method": "r²SCAN+U", "program": "our DFT code", "energy_above_hull_meV_per_atom": 18, "magnetic_order": "antiferromagnetic"}, "notes_on_the_results": {"notes": ["The remaining notes are on the crystal's structure and ground state.", "The lowest calculated mixture of competing phases rests on the fitted energy of W, with which that metal's compounds are usually off by 0.1 eV for each of its atoms, and seldom by over 0.3. Alloys and other metal-rich compounds of W are left out in r²SCAN+U, and one of them might lower the mixture."]}, "run_times": {"this_property": ["Our DFT code, r²SCAN+U single point with Bader charges (20 atoms, 150 k-points, spin-polarised): 62 s on 4 vCPUs (AMD EPYC)."]}}